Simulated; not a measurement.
{"formula": "Pd5HgSe", "space_group": "P4/mmm", "property": "plasma frequency and Fermi velocity", "method": {"name": "r²SCAN", "program": "The DFT code and BoltzTraP2 26.3.1", "known_error": "In our tests on 28 metals, its plasma frequencies missed the measured ones by 13% in the median and were mostly too high, most of all in the magnets Fe and FeSn, at 1.7 and 2.6 times the measured."}, "notes": ["BoltzTraP2 interpolated the bands from 405 irreducible k-points. The sums over the Fermi surface are at 300 K, without spin–orbit coupling. The plasma frequency is Drude's, unscreened. All electrons are taken to have one mean free path λ, which isn't calculated. Correlations that make electrons heavier are left out."], "values": {"plasma_frequency_eV": 2.97, "rms_fermi_velocity_1e5_m_per_s": 4.06, "resistivity_times_mean_free_path_1e-16_ohm_m2": 26.9, "lowest_plasma_frequency_eV": 2.83, "highest_plasma_frequency_eV": 3.22, "resistivity_times_mean_free_path_along_best_axis_1e-16_ohm_m2": 26.9, "resistivity_times_mean_free_path_along_worst_axis_1e-16_ohm_m2": 26.9}, "structure": {"cell": {"a": 4.041, "c": 7.104}, "sites": [["Pd", "1a", 0, 0, 0], ["Pd", "4i", 0, 0.5, 0.2859], ["Hg", "1c", 0.5, 0.5, 0], ["Se", "1b", 0, 0, 0.5]], "relaxed_in": "r²SCAN", "starting_structure": "a calculated one from the Materials Project"}, "ground_state": {"method": "r²SCAN", "program": "dft", "energy_above_hull_meV_per_atom": 0, "magnetic_order": "none"}, "notes_on_the_results": {"notes": ["The plasma frequency is 2.83 eV in the ab plane and 3.22 along c, with a root mean square of 2.97. On their own k-mesh, these sums have 0.34 states per eV and atom at the Fermi level."]}, "run_times": {"this_property": ["r²SCAN single point with band energies, 2 runs (7 atoms, 384 k-points): 13 s (bands at 175 k-points) and 18 s (bands at 75 k-points) on 4 vCPUs (AMD EPYC).", "r²SCAN single point with band energies, 3 runs (7 atoms, 384 k-points): from 9 s (bands at 405 k-points) to 13 s (bands at 320 k-points) on 16 vCPUs (AMD EPYC), summing to 33 s.", "BoltzTraP2, band interpolation and Boltzmann transport, 3 runs (7 atoms, 5 bands): from 6 s (75 irreducible k-points) to 8 s (405 irreducible k-points) on 4 vCPUs (AMD EPYC), summing to 21 s.", "Together these used 12 vCPU-minutes."]}}